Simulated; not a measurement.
{"formula": "Sr2CuPdO5", "space_group": "Cmc2_1", "property": "electric field gradients and quadrupole couplings", "method": {"name": "r²SCAN+U (U = 3 eV on Cu)", "program": "dft", "known_error": "In our tests on 74 crystals, none a known magnet or with a U, 83 quadrupole couplings lay typically 10% from the measured ones, but small ones can be far off, and in four salts with nearly degenerate d orbitals Fe's Mössbauer splittings were mostly 1.6 to 3 times too large."}, "notes": ["The gradients are for atoms at rest. Vzz is the tensor's principal value of largest size. A coupling is the size of eQVzz/h, for the isotope's tabulated quadrupole moment Q (Stone, IAEA, INDC(NDS)-0833, 2021). A site's number counts its element's sites in the structure's order.", "The gradients are those of the magnetic state, whose order, uneven filling of the orbitals or slight distortion can give a site a gradient or an asymmetry that the structure's symmetry forbids. Where it makes a site's atoms differ, the largest is given. An NQR line leaves out the hyperfine field of that order, which would split it.", "The remaining notes are on the crystal's structure and ground state.", "In our tests on ten oxides and oxychlorides of divalent Cu, the gap in r²SCAN with a U missed measured ones by 0.4 eV on average, and was from 1.0 too narrow to 0.4 too wide.", "r²SCAN+U can choose the wrong magnetic order, or give one to a crystal that really has none.", "Where Cu is beyond divalent, the gap and the moments can be false: r²SCAN with a U gave both to LaCuO₃, whose films are paramagnetic metals (Wang et al., arXiv:2504.07369, 2025)."], "caution": "Some of these results are doubtful; see the notes after them.", "values": {"sites": {"Sr1": {"Vzz_1e21_V_per_m2": -9.41, "asymmetry": 0.96, "isotope": "87Sr", "quadrupole_coupling_size_MHz": 69.4, "highest_NQR_line_MHz": 10.6}, "Sr2": {"Vzz_1e21_V_per_m2": -6.85, "asymmetry": 0.57, "isotope": "87Sr", "quadrupole_coupling_size_MHz": 50.6, "highest_NQR_line_MHz": 8.2}, "Cu": {"Vzz_1e21_V_per_m2": 7.19, "asymmetry": 0.88, "Vzz_axis": "along c", "isotope": "63Cu", "quadrupole_coupling_size_MHz": 38.2, "highest_NQR_line_MHz": 21.5}, "Pd": {"Vzz_1e21_V_per_m2": null}, "O1": {"Vzz_1e21_V_per_m2": 6.86, "asymmetry": 0.41, "isotope": "17O", "quadrupole_coupling_size_MHz": 4.25, "highest_NQR_line_MHz": 1.24}, "O2": {"Vzz_1e21_V_per_m2": -14.7, "asymmetry": 0.54, "isotope": "17O", "quadrupole_coupling_size_MHz": 9.08, "highest_NQR_line_MHz": 2.59}, "O3": {"Vzz_1e21_V_per_m2": -14.5, "asymmetry": 0.51, "isotope": "17O", "quadrupole_coupling_size_MHz": 9.01, "highest_NQR_line_MHz": 2.58}, "O4": {"Vzz_1e21_V_per_m2": 16.8, "asymmetry": 0.1, "isotope": "17O", "quadrupole_coupling_size_MHz": 10.4, "highest_NQR_line_MHz": 3.11}, "O5": {"Vzz_1e21_V_per_m2": 9.95, "asymmetry": 0.19, "isotope": "17O", "quadrupole_coupling_size_MHz": 6.16, "highest_NQR_line_MHz": 1.83}}}, "structure": {"cell": {"a": 3.343, "b": 14.705, "c": 9.575}, "sites": [["Sr", "4a", 0, 0.119, 0], ["Sr", "4a", 0, 0.1211, 0.3981], ["Cu", "4a", 0, 0.4581, 0.2275], ["Pd", "4a", 0, 0.2157, 0.6922], ["O", "4a", 0, 0.0744, 0.6716], ["O", "4a", 0, 0.2858, 0.062], ["O", "4a", 0, 0.289, 0.3232], ["O", "4a", 0, 0.3518, 0.6971], ["O", "4a", 0, 0.4949, 0.4154]], "relaxed_in": "r²SCAN+U (U = 3 eV on Cu)", "starting_structure": "a calculated one from the Alexandria database"}, "ground_state": {"method": "r²SCAN+U", "program": "dft", "energy_above_hull_meV_per_atom": 74, "magnetic_order": "antiferromagnetic"}, "notes_on_the_results": {"notes": ["In 10²¹ V/m², Vzz comes out as −9.72 (asymmetry 0.01) at Pd. That isn't given as a value, since it's what is left of large parts that cancel, on which our codes have disagreed.", "By Löwdin's projections, Cu's d orbitals hold 9.31 electrons, and dxy + dx²−y² − (dxz + dyz)/2 − dz² is +0.18, with z along the axis of Vzz. These counts move charge from anions to cations, so they compare only between sites with like neighbours, and to about 0.03 electron. A positive imbalance makes Vzz more positive, but uneven p orbitals, which aren't counted, often outweigh it.", "Where the asymmetry is near 1, Vzz's sign and axis say little.", "The remaining notes are on the crystal's structure and ground state.", "The electrons with a U may settle in several states, and this is the lowest that a search found in this cell."]}, "run_times": {"this_property": ["r²SCAN+U single point with electric field gradients (36 atoms, 90 k-points, spin-polarised): 80 s on 16 vCPUs (AMD EPYC).", "r²SCAN+U single point (36 atoms, 90 k-points, spin-polarised): 99 s on 16 vCPUs (AMD EPYC).", "Together these used 48 vCPU-minutes."]}}